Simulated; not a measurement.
{"material": "CuAu(101) on GeO₂(110) (rutile structure)", "family": "metal films on oxides and halides", "design": {"metal": "CuAu(101)", "substrate": "r-GeO2(110)"}, "interface": "CuAu(101) on GeO₂(110) (rutile structure)", "metal_structure": "L1₀", "model": "A clean film on a clean face, at 0 K. It is strained to a common cell with at least six of its atoms to a layer, and never to a smaller one or a multiple of that, even where the two lattices match, so it usually meets the face at many different sites. The work of adhesion is the work to part them, or twice the metal's surface energy if that is less. The contact angle follows from it by the Young–Dupré equation.", "method": "r²SCAN+rVV10 with PAW at 450 eV, in the DFT code. The learned potential PET-MAD searched for the face's reconstruction and the film's placing, and DFT relaxed the lowest that it found, with the ceramic's lower half held and the film's outer layers rigid. There is no dipole correction. The ceramic's surface energy is the mean for slabs of six and of seven layers, which give 1.44 and 1.45 J/m², by r²SCAN+rVV10, with its own PAW datasets and a smooth cutoff centred on 540 eV. Those two had every atom free, 0.05 eV of smearing and a dipole correction. Each material's crystal, the ceramic's surface energy, the metal's and an insulator's band edges were calculated once beforehand, and aren't among this design's timed runs. The crystals and edges are from the DFT code, and a surface energy whose method isn't given above is from the DFT code.", "check_against_measurements": {"summary": "The work of adhesion was compared with published wetting, mostly read at second hand (Harding 1970, Ogino 1973, Li 1992, Gladkikh 2015, and others). Nearly all is of liquid drops, whose works were divided by 0.78, the median ratio of the liquids' measured tensions to the calculated surface energies. On 46 pairs, changes were 0.73 J/m² off, against 0.84 for predicting none, but changes of substrate alone were no better than predicting none, and Fe, Co and Ni on silica came out about 1 J/m² too low. So the least change is supported only for a change of metal. A single contact angle, fitted to all pairs, does better, at 0.60. Pairs that reacted in the laboratory were left out, though some are allowed here, such as Ti on MgO. The angle was not scored, and the height and the barrier are unchecked. Three pairs that were found later, on Y₂O₃ and BaTiO₃, were missed by 0.4 to 0.6 J/m², and leave those figures nearly as they are. Only 16 of the listed crystals were compared, so the rest are unchecked, as are films of Sb, Bi and compounds.", "properties": {"work of adhesion": {"bar": "missed, with an error in a change of 0.73 J/m² where at most 0.45 was allowed, and 73% of signs right where 80% were needed", "least_change_taken_as_resolved": "0.8 J/m²"}}, "failed": {"a work of adhesion's change between two substrates": "an error in a change of 0.68 J/m², against a bar of 0.45 and 0.60 for predicting no change"}}, "warnings": ["A barrier below about 1 eV may be no barrier at all, since r²SCAN's Fermi level stops near its own conduction edge, which lies up to 0.8 eV below HSE06's.", "The film is perfectly ordered, and none of its elements is let gather at a face. Its contact angle is only formal."], "caution": "Some of these results are doubtful; see the notes after them.", "work_of_adhesion_J_per_m2": 0.97, "work_to_part_J_per_m2": 0.97, "work_to_part_before_sides_relax_J_per_m2": 1.78, "work_to_part_by_PET_MAD_J_per_m2": 0.37, "given_back_as_sides_relax_J_per_m2": {"film": 0.11, "ceramic": 0.69}, "contact_angle_degrees": 108, "metal_surface_energy_J_per_m2": 1.41, "ceramic_surface_energy_mean_of_both_faces_J_per_m2": 1.44, "first_layer_above_highest_ceramic_atom_angstrom": 2.01, "first_layer_to_nearest_ceramic_atom": {"Au–O": {"least_angstrom": 2.3, "mean_angstrom": 2.85, "film_atoms": 7, "film_atoms_near_the_least": 2, "near_means_within_angstrom": 0.35}, "Au–Ge": {"least_angstrom": 2.52, "mean_angstrom": 3.49, "film_atoms": 7, "film_atoms_near_the_least": 1, "near_means_within_angstrom": 0.35}, "Cu–O": {"least_angstrom": 2.02, "mean_angstrom": 2.63, "film_atoms": 7, "film_atoms_near_the_least": 3, "near_means_within_angstrom": 0.35}, "Cu–Ge": {"least_angstrom": 3.21, "mean_angstrom": 3.37, "film_atoms": 7, "film_atoms_near_the_least": 6, "near_means_within_angstrom": 0.35}}, "in_the_top_angstrom_of_a_cell_of_the_bare_face": "1 O", "area_angstrom2": 89.2, "film_principal_strains": [0.0493, -0.0591], "angle_as_laid_between_film_shortest_in_plane_bond_and_face_shortest_repeat_degrees": 18.4, "k_mesh": [4, 2, 1], "electron_barrier_with_HSE06_edges_eV": 0.37, "ceramic_HSE06_gap_on_its_mesh_eV": 3.82, "barrier_range_over_the_middle_atoms_eV": 2.87, "barrier_definition": "The bulk's HSE06 conduction edge, lined up on the electrostatic potential at the slab's middle atoms, less the slab's r²SCAN+rVV10 Fermi level. The range is the span of those atoms' line-ups. That span is between single sites of a thin, relaxed slab, and isn't the mean's error. In 173 test designs the innermost atoms alone moved the mean by at most about 0.25 eV.", "bulk_HSE06_and_r2SCAN_edges_seconds_on_16_CPUs": 10, "crystals": ["CuAu is indexed in P4/mmm, with a = 2.845 Å, c = 3.533 Å, as DFT relaxed it. It started from the Crystallography Open Database's entry 9004223, which PET-MAD relaxed first."], "structure_relaxed_by_PET_MAD": {"cell_angstrom": [[-6.219, 2.869, 0.0], [-6.219, -11.474, 0.0], [0.0, 0.0, 28.756]], "elements": ["O", "O", "O", "O", "O", "Ge", "Ge", "Ge", "Ge", "Ge", "O", "O", "O", "O", "O", "O", "O", "O", "O", "O", "Ge", "Ge", "Ge", "Ge", "Ge", "O", "O", "O", "O", "O", "O", "O", "O", "O", "O", "Ge", "Ge", "Ge", "Ge", "Ge", "O", "O", "O", "O", "O", "O", "O", "O", "O", "O", "Ge", "Ge", "Ge", "Ge", "Ge", "O", "O", "O", "O", "O", "O", "O", "O", "O", "O", "Ge", "Ge", "Ge", "Ge", "Ge", "O", "O", "O", "O", "O", "O", "O", "O", "O", "O", "Ge", "Ge", "Ge", "Ge", "Ge", "O", "O", "O", "O", "O", "Cu", "Cu", "Cu", "Cu", "Cu", "Cu", "Cu", "Au", "Au", "Au", "Au", "Au", "Au", "Au", "Cu", "Cu", "Cu", "Cu", "Cu", "Cu", "Cu", "Au", "Au", "Au", "Au", "Au", "Au", "Au", "Cu", "Cu", "Cu", "Cu", "Cu", "Cu", "Cu", "Au", "Au", "Au", "Au", "Au", "Au", "Au", "Cu", "Cu", "Cu", "Cu", "Cu", "Cu", "Cu", "Au", "Au", "Au", "Au", "Au", "Au", "Au"], "positions_angstrom": [[-9.328, -8.607, 5.5], [-9.328, -5.738, 5.5], [-9.328, -2.87, 5.5], [-3.109, -0.001, 5.5], [-3.109, -2.87, 5.5], [-9.328, -7.172, 6.576], [-9.328, -4.304, 6.576], [-3.109, -4.304, 6.576], [-3.109, 1.434, 6.576], [-3.109, -1.435, 6.576], [-11.286, -7.172, 6.584], [-5.066, -7.172, 6.584], [-5.066, -4.303, 6.584], [-5.066, 1.434, 6.584], [-5.066, -1.435, 6.584], [-7.372, -7.172, 6.583], [-7.372, -4.303, 6.583], [-7.372, -1.435, 6.583], [-7.372, -10.041, 6.583], [-1.152, -1.435, 6.583], [-6.219, -8.606, 6.834], [-6.219, -5.738, 6.834], [-6.219, -2.869, 6.834], [-6.219, 2.868, 6.834], [-6.219, -0.0, 6.834], [-9.329, -8.606, 7.942], [-9.329, -5.738, 7.942], [-9.329, -2.869, 7.942], [-3.11, -0.0, 7.942], [-3.11, -2.869, 7.942], [-6.219, -8.606, 8.642], [-6.219, -5.737, 8.642], [-6.219, -2.869, 8.642], [-6.219, 2.868, 8.642], [-6.219, -0.0, 8.642], [-6.219, -7.172, 9.844], [-6.219, -4.303, 9.844], [-6.219, -1.434, 9.844], [-6.219, -10.04, 9.844], [-6.219, 1.434, 9.844], [-8.12, -7.172, 9.844], [-8.12, -4.303, 9.844], [-8.12, -1.434, 9.844], [-8.12, -10.04, 9.844], [-1.901, -1.434, 9.844], [-10.537, -7.172, 9.844], [-4.318, -7.172, 9.844], [-4.318, -4.303, 9.844], [-4.318, 1.434, 9.844], [-4.318, -1.434, 9.844], [-9.329, -8.606, 9.844], [-9.329, -5.737, 9.844], [-3.11, -5.737, 9.844], [-3.11, 0.0, 9.844], [-3.11, -2.869, 9.844], [-6.218, -8.607, 11.084], [-6.219, -5.733, 11.068], [-6.221, -2.867, 11.066], [-6.219, 2.866, 11.065], [-6.221, 0.0, 11.068], [-9.331, -8.61, 11.779], [-9.332, -5.729, 11.787], [-9.326, -2.868, 11.811], [-3.113, -0.001, 11.812], [-3.109, -2.865, 11.772], [-9.33, -7.169, 13.065], [-9.324, -4.3, 13.108], [-3.109, -4.29, 13.068], [-3.116, 1.43, 13.092], [-3.116, -1.438, 13.082], [-11.28, -7.177, 13.138], [-5.047, -7.159, 13.151], [-5.056, -4.297, 13.126], [-5.062, 1.43, 13.135], [-5.062, -1.432, 13.132], [-7.379, -7.164, 13.125], [-7.378, -4.292, 13.147], [-7.38, -1.432, 13.14], [-7.391, -10.06, 13.146], [-1.166, -1.43, 13.137], [-6.224, -8.606, 12.912], [-6.216, -5.735, 12.872], [-6.218, -2.866, 12.868], [-6.22, 2.867, 12.866], [-6.226, 0.002, 12.872], [-9.336, -8.606, 14.199], [-9.3, -5.748, 14.221], [-9.321, -2.828, 14.259], [-3.144, -0.023, 14.266], [-3.112, -2.864, 14.201], [-14.406, -3.674, 16.535], [-11.007, -7.449, 16.616], [-13.506, -8.157, 16.6], [-18.821, -9.876, 16.557], [-16.085, -8.952, 16.299], [-15.475, -13.779, 16.281], [-11.846, -2.975, 16.543], [-10.08, -4.872, 16.634], [-12.708, -5.578, 16.371], [-15.359, -6.336, 16.592], [-14.47, -11.027, 16.596], [-18.052, -7.26, 16.514], [-17.135, -11.813, 16.581], [-19.777, -12.591, 16.56], [-14.82, -1.804, 18.805], [-11.317, -5.536, 18.798], [-13.923, -6.326, 18.765], [-13.058, -10.838, 18.791], [-16.581, -7.141, 18.764], [-15.719, -11.639, 18.818], [-18.376, -12.444, 18.816], [-15.698, -4.459, 18.793], [-12.158, -8.2, 18.857], [-14.835, -8.996, 18.739], [-20.167, -10.615, 18.725], [-17.461, -9.775, 18.757], [-16.582, -14.281, 18.746], [-13.034, -3.666, 18.817], [-14.265, -4.439, 21.04], [-16.931, -5.258, 21.04], [-13.377, -8.947, 21.04], [-18.708, -10.586, 21.04], [-16.042, -9.766, 21.04], [-15.154, -14.274, 21.04], [-11.6, -3.619, 21.04], [-9.823, -5.464, 21.04], [-12.488, -6.283, 21.04], [-15.154, -7.103, 21.04], [-14.265, -11.61, 21.04], [-17.819, -7.922, 21.04], [-16.931, -12.43, 21.04], [-13.377, -1.775, 21.04], [-14.615, -2.665, 23.256], [-11.061, -6.354, 23.256], [-13.726, -7.173, 23.256], [-19.057, -8.812, 23.256], [-16.392, -7.993, 23.256], [-15.503, -12.501, 23.256], [-18.169, -13.32, 23.256], [-15.503, -5.329, 23.256], [-11.95, -9.017, 23.256], [-14.615, -9.837, 23.256], [-19.946, -11.476, 23.256], [-17.28, -10.657, 23.256], [-10.173, -3.69, 23.256], [-12.838, -4.51, 23.256]]}, "structure_relaxed_by_DFT": {"cell_angstrom": [[-6.219, 2.869, 0.0], [-6.219, -11.474, 0.0], [0.0, 0.0, 28.756]], "elements": ["O", "O", "O", "O", "O", "Ge", "Ge", "Ge", "Ge", "Ge", "O", "O", "O", "O", "O", "O", "O", "O", "O", "O", "Ge", "Ge", "Ge", "Ge", "Ge", "O", "O", "O", "O", "O", "O", "O", "O", "O", "O", "Ge", "Ge", "Ge", "Ge", "Ge", "O", "O", "O", "O", "O", "O", "O", "O", "O", "O", "Ge", "Ge", "Ge", "Ge", "Ge", "O", "O", "O", "O", "O", "O", "O", "O", "O", "O", "Ge", "Ge", "Ge", "Ge", "Ge", "O", "O", "O", "O", "O", "O", "O", "O", "O", "O", "Ge", "Ge", "Ge", "Ge", "Ge", "O", "O", "O", "O", "O", "Cu", "Cu", "Cu", "Cu", "Cu", "Cu", "Cu", "Au", "Au", "Au", "Au", "Au", "Au", "Au", "Cu", "Cu", "Cu", "Cu", "Cu", "Cu", "Cu", "Au", "Au", "Au", "Au", "Au", "Au", "Au", "Cu", "Cu", "Cu", "Cu", "Cu", "Cu", "Cu", "Au", "Au", "Au", "Au", "Au", "Au", "Au", "Cu", "Cu", "Cu", "Cu", "Cu", "Cu", "Cu", "Au", "Au", "Au", "Au", "Au", "Au", "Au"], "positions_angstrom": [[-9.328, -8.607, 5.5], [-9.328, -5.738, 5.5], [-9.328, -2.87, 5.5], [-3.109, -0.001, 5.5], [-3.109, -2.87, 5.5], [-9.328, -7.172, 6.576], [-9.328, -4.304, 6.576], [-3.109, -4.304, 6.576], [-3.109, 1.434, 6.576], [-3.109, -1.435, 6.576], [-11.286, -7.172, 6.584], [-5.066, -7.172, 6.584], [-5.066, -4.303, 6.584], [-5.066, 1.434, 6.584], [-5.066, -1.435, 6.584], [-7.372, -7.172, 6.583], [-7.372, -4.303, 6.583], [-7.372, -1.435, 6.583], [-7.372, -10.041, 6.583], [-1.152, -1.435, 6.583], [-6.219, -8.606, 6.834], [-6.219, -5.738, 6.834], [-6.219, -2.869, 6.834], [-6.219, 2.868, 6.834], [-6.219, -0.0, 6.834], [-9.329, -8.606, 7.942], [-9.329, -5.738, 7.942], [-9.329, -2.869, 7.942], [-3.11, -0.0, 7.942], [-3.11, -2.869, 7.942], [-6.219, -8.606, 8.642], [-6.219, -5.737, 8.642], [-6.219, -2.869, 8.642], [-6.219, 2.868, 8.642], [-6.219, -0.0, 8.642], [-6.219, -7.172, 9.844], [-6.219, -4.303, 9.844], [-6.219, -1.434, 9.844], [-6.219, -10.04, 9.844], [-6.219, 1.434, 9.844], [-8.12, -7.172, 9.844], [-8.12, -4.303, 9.844], [-8.12, -1.434, 9.844], [-8.12, -10.04, 9.844], [-1.901, -1.434, 9.844], [-10.537, -7.172, 9.844], [-4.318, -7.172, 9.844], [-4.318, -4.303, 9.844], [-4.318, 1.434, 9.844], [-4.318, -1.434, 9.844], [-9.329, -8.606, 9.844], [-9.329, -5.737, 9.844], [-3.11, -5.737, 9.844], [-3.11, 0.0, 9.844], [-3.11, -2.869, 9.844], [-6.215, -8.609, 11.006], [-6.209, -5.716, 11.037], [-6.222, -2.865, 11.053], [-6.214, 2.85, 11.039], [-6.221, -0.004, 11.054], [-9.358, -8.618, 11.758], [-9.334, -5.722, 11.79], [-9.323, -2.868, 11.777], [-3.109, -0.013, 11.774], [-3.101, -2.868, 11.739], [-9.33, -7.18, 13.014], [-9.356, -4.304, 13.083], [-3.11, -4.296, 13.013], [-3.076, 1.42, 13.036], [-3.092, -1.44, 13.035], [-11.253, -7.212, 13.207], [-5.034, -7.125, 13.195], [-5.051, -4.309, 13.067], [-5.031, 1.432, 13.076], [-5.04, -1.442, 13.071], [-7.406, -7.142, 13.078], [-7.395, -4.306, 13.099], [-7.378, -1.43, 13.096], [-7.399, -10.11, 13.135], [-1.156, -1.424, 13.074], [-6.269, -8.602, 13.748], [-6.226, -5.778, 12.833], [-6.22, -2.882, 12.882], [-6.19, 2.902, 12.835], [-6.205, 0.01, 12.886], [-9.265, -8.63, 14.166], [-9.309, -5.77, 14.241], [-9.293, -2.81, 14.214], [-3.14, -0.034, 14.231], [-3.099, -2.868, 14.156], [-14.553, -3.425, 16.013], [-11.282, -7.42, 16.216], [-13.789, -8.136, 16.192], [-18.982, -9.748, 16.134], [-16.418, -8.96, 16.071], [-15.652, -13.659, 16.128], [-11.99, -2.809, 16.211], [-10.239, -4.692, 16.546], [-12.883, -5.448, 16.223], [-15.574, -6.228, 16.418], [-14.624, -10.889, 16.405], [-18.238, -7.146, 16.269], [-17.294, -11.657, 16.348], [-19.899, -12.396, 16.368], [-15.018, -1.38, 18.625], [-11.614, -5.167, 18.619], [-14.168, -5.933, 18.554], [-13.306, -10.447, 18.587], [-16.848, -6.76, 18.577], [-15.971, -11.258, 18.606], [-18.607, -12.045, 18.612], [-15.999, -4.111, 18.386], [-12.448, -7.858, 18.494], [-15.11, -8.642, 18.413], [-20.43, -10.262, 18.377], [-17.74, -9.435, 18.422], [-16.873, -13.968, 18.48], [-13.355, -3.338, 18.406], [-14.443, -4.29, 20.734], [-17.109, -5.11, 20.734], [-13.555, -8.798, 20.734], [-18.886, -10.437, 20.734], [-16.22, -9.618, 20.734], [-15.332, -14.126, 20.734], [-11.778, -3.471, 20.734], [-10.001, -5.315, 20.734], [-12.666, -6.134, 20.734], [-15.332, -6.954, 20.734], [-14.443, -11.462, 20.734], [-17.997, -7.774, 20.734], [-17.109, -12.282, 20.734], [-13.555, -1.627, 20.734], [-14.793, -2.517, 22.95], [-11.239, -6.205, 22.95], [-13.904, -7.025, 22.95], [-19.235, -8.664, 22.95], [-16.57, -7.844, 22.95], [-15.681, -12.352, 22.95], [-18.347, -13.172, 22.95], [-15.681, -5.18, 22.95], [-12.128, -8.869, 22.95], [-14.793, -9.688, 22.95], [-20.124, -11.328, 22.95], [-17.458, -10.508, 22.95], [-10.351, -3.541, 22.95], [-13.016, -4.361, 22.95]]}, "notes_on_the_results": {"warnings": ["The film lies on a thinner slab than the surface energy is for, and wasn't tried on a thicker one."]}, "run_times": ["search of a film's placings with PET-MAD (146 atoms): 76 s on 16 vCPUs (AMD EPYC).", "r²SCAN+rVV10 relaxation of a slab, 5 runs (56 to 146 atoms): 57 to 2,180 s each on 16 vCPUs (AMD EPYC).", "r²SCAN+rVV10 levels of a slab (146 atoms): 122 s on 16 vCPUs (AMD EPYC)."]}